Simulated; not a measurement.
{"formula": "Ba4InGe", "space_group": "P-1", "property": "magnetic ground state among collinear orders", "method": {"name": "r²SCAN", "program": "dft", "known_error": "On metals with no moment on V to Ni or in an f shell in our tests, it told rightly whether a magnet has a net moment or is an antiferromagnet in 4 of 7, gave moments to 7 of 18 that have no magnetic order, and made weak magnets' moments several times too large. Its competing phases and elements may have used any of our builds. Put on one zero, their energies agreed within 0.13 meV per atom in nine of ten, but about one magnetic run in fifty ended in another state."}, "notes": ["The moments are spins alone, and a site's is that within a sphere whose radius is about 0.4 of its atom's shortest bond.", "The polarisation is averaged over about 0.1 eV."], "caution": "Some of these results are doubtful; see the notes after them.", "structure": {"cell": {"a": 7.032, "b": 8.862, "c": 9.656, "alpha": 113.39, "beta": 102.43, "gamma": 96.9}, "sites": [["Ba", "2i", 0.0315, 0.2737, 0.4607], ["Ba", "2i", 0.0961, 0.2176, 0.8553], ["Ba", "2i", 0.3951, 0.6143, 0.2623], ["Ba", "2i", 0.438, 0.0802, 0.2109], ["In", "2i", 0.2087, 0.6422, 0.8698], ["Ge", "2i", 0.3077, 0.9957, 0.4935]], "relaxed_in": "r²SCAN", "starting_structure": "a calculated one from the Alexandria database"}, "values": {"magnetic_order": "ferrimagnetic", "kind_of_order_is_decided_in_this_method": true, "net_moment_μB_per_formula_unit": 0.0, "site_moments_μB": {"In": -0.17}, "spin_polarisation_at_fermi_level_percent": 92}, "ground_state": {"method": "r²SCAN", "program": "dft", "energy_above_hull_meV_per_atom": 52}, "notes_on_the_results": {"notes": ["By their coarse meshes of k-points, the list's energies can be several meV off.", "The runs in the list of orders had another structure, spin state or filling of the orbitals than the ground state, so their energies don't measure the coupling of its spins.", "The crystal's relaxation began in space group C2/c with 12 atoms in the primitive cell, and didn't keep that symmetry.", "The sites' moments are cancelled by an opposed spin that is spread over the other atoms and between them. DFT often gives a metal weak moments that the real one lacks, so this one's may not be real.", "This is the lowest state found from 16 collinear starts. The list's distances and energies, per In, are from rougher runs with fewer k-points, on one structure from earlier in the search, far from the final one. With the two compared states relaxed and with the full k-points, the best other state whose large spins aren't parallel (spins opposed in half of the pairs at 5.51 Å and all at 6.30 Å) lies 6.3 meV per In higher. The list leaves out further states, from +14.8 up.", "Parallel spins gain 87 meV per In by a distortion that changes the crystal's symmetry, to which an opposed order led, and the comparison allows for that.", "The spin of the negative moments has a gap of 0.14 eV, with the Fermi level within 0.05 eV of its lower edge."]}}